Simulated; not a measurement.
{"formula": "Bi2MgO4", "space_group": "P4_2/mbc", "property": "electronic permittivity and Born charges", "method": {"name": "HSE06 perturbation theory, with the ions held, on the structure from r²SCAN", "program": "dft", "known_error": "In our tests of HSE06 on 19 crystals without moments, the electronic permittivity was typically 2% from the measured one, and at worst 35% too low."}, "notes": ["Those differ slightly, which adds to the error of any difference between the runs, and can by itself fail a check.", "The indices and the reflectance, at normal incidence, hold well below the gap and above the vibrations, and the polarisability is by Clausius and Mossotti's relation. A single permittivity is a mean over directions, and the single index and the reflectance follow from the mean electronic permittivity. The principal indices are listed lowest first, and the birefringence is their spread.", "Tensors have x along a and y in the plane of a and b, and a Born tensor is that of the atom at its site's listed position, with a row for each direction of the field. An element's sites are numbered in the structure's order.", "The structure's stability wasn't tested in HSE06.", "The values leave out spin–orbit coupling.", "The remaining notes are on the crystal's structure and ground state.", "With spin–orbit coupling a gap in r²SCAN is usually too narrow, so it needn't be nearer the real one than the gap without."], "caution": "Some of these results are doubtful; see the notes after them.", "structure": {"cell": {"a": 8.553, "c": 6.183}, "sites": [["Bi", "8h", 0.1612, 0.1697, 0], ["Mg", "4d", 0, 0.5, 0.25], ["O", "8g", 0.173, 0.673, 0.25], ["O", "8h", 0.1392, 0.4085, 0]], "relaxed_in": "r²SCAN", "starting_structure": "a guess, made by putting other elements into another crystal's structure, and relaxing or resizing it with learned potentials"}, "values": {"electronic_permittivity": 4.38, "refractive_index": 2.09, "principal_refractive_indices": [2.083, 2.083, 2.109], "birefringence": 0.026, "reflectance_below_the_gap": 0.125, "electronic_polarisability_Å3_per_formula_unit": 14.3, "electronic_permittivity_tensor": [[4.34, 0, 0], [0, 4.34, 0], [0, 0, 4.45]], "born_charges_e": [{"site": "Bi", "mean": 3.31, "tensor": [[2.72, -0.61, 0], [-0.73, 3.56, 0], [0, 0, 3.65]]}, {"site": "Mg", "mean": 2.2, "tensor": [[2.27, -0.16, 0], [-0.16, 2.27, 0], [0, 0, 2.04]]}, {"site": "O1", "mean": -2.22, "tensor": [[-1.82, 0.01, 0.62], [0.01, -1.82, -0.62], [0.97, -0.97, -3.03]]}, {"site": "O2", "mean": -2.19, "tensor": [[-1.5, 0.27, 0], [-0.2, -3.42, 0], [0, 0, -1.64]]}]}, "ground_state": {"method": "r²SCAN", "program": "dft", "energy_above_hull_meV_per_atom": 10, "magnetic_order": "none"}, "notes_on_the_results": {"notes": ["The field's k-mesh was a little too coarse. So HSE06's response is corrected by two thirds of the change that r²SCAN shows from that mesh to a converged one, since HSE06's electronic permittivity changed by about that share in our tests. Uncorrected, the mean electronic permittivity is 4.29.", "The remaining notes are on the crystal's structure and ground state.", "Learned potentials relaxed some other structures of this formula and put them higher, and DFT didn't calculate them, so one may still be lower.", "Without spin–orbit coupling, a wide gap in r²SCAN of an oxide of Bi is typically within about 10% of the measured edge of absorption."]}, "run_times": {"this_property": ["HSE06 single point (28 atoms, 8 k-points): 26 s on 16 vCPUs (Intel Xeon).", "HSE06 DFPT permittivity and Born charges with their ground state (28 atoms, 8 k-points): 11 min on 16 vCPUs (AMD EPYC).", "r²SCAN DFPT permittivity and Born charges with their ground state (28 atoms, 8 k-points): 75 s on 16 vCPUs (AMD EPYC).", "r²SCAN DFPT permittivity and Born charges with their ground state (28 atoms, 54 k-points, further k-points of its own for the field's response): 38 s on 16 vCPUs (AMD EPYC).", "Together these used 3.6 vCPU-hours."]}}